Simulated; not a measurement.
{"material": "amorphous Al₀.₈Si₀.₂O₀.₉₇N₀.₄₂ on Si", "family": "amorphous insulators on silicon, germanium and other cubic channels", "design": {"channel": "Si", "host": "Al", "guest": "Si", "share": 0.2, "nitrogen": 0.3}, "what": "one periodic stack of amorphous Al₀.₈Si₀.₂O₀.₉₇N₀.₄₂ and Si(001), with two interfaces", "formula": "Al48N30O67Si100", "method": "A stack is periodic, with two abrupt interfaces on Si(001), and has no native oxide, interlayer, hydrogen or fixed charge. The insulator has just enough extra anions to take the electrons of the faces' cut bonds. The insulator was melted and quenched between the faces by the learned potential PET-MAD, with every mass set to 25 u, under restraints that keep the channel whole, its back bonds free of anions, the anions apart and the film unpolarised. Then r²SCAN relaxed it for up to about eight steps at one k-point, with the channel's inner planes held, and lined up the two sides by the potentials at their atoms. The insulator's edges are medians over 6 cells of the glass alone, which PET-MAD quenched and r²SCAN relaxed. They are from PBE0 with 1/ε∞ of exact exchange, in one snapshot of PET-MAD's zero-point and 300 K vibrations. The channel's edges are HSE06's at r²SCAN's lattice, with the valence edge raised as spin–orbit coupling raises r²SCAN's. The code is our DFT code, but for the channel's lattice and spin–orbit shift and the glass's ε∞, which are VASP's.", "check_against_measurements": {"summary": "This method failed its check, against internal photoemission from one group on 12 channels and photoemission from seven groups on silicon. Between channels, a change in the insulator's conduction edge over the channel's valence edge was 0.68 eV off (root mean square), where 0.5 was allowed and predicting no change gives 0.70. A change of insulator was 0.69 eV off for electrons, against 0.64, and 0.87 for holes, against 0.92. Without silica, both were about twice as far off as predicting no change. Against internal photoemission, the conduction edges of insulators other than silica lay 0.5 eV too low on silicon, on average, and 0.5 eV too high on germanium. Barriers for holes were 0.7 eV too high on average, and Al₂O₃'s and HfO₂'s on silicon 0.9 to 2.3 eV too high. Nine of the alloy channels weren't compared, SiGe among them. The channel's gap, which the barrier for electrons subtracts, is unchecked, as are the density, the permittivity and the bonds.", "properties": {}}, "caveats": ["The potential feels no long-range field, and it sets where the ions near the interface end up, and so the interface's dipole. Melting eight pairs again in r²SCAN moved their mean barriers by up to 0.7 eV, and the standard errors leave that out.", "A stack has a gap if r²SCAN gives it over 0.3 eV at its one k-point. The others are averaged in, and the mean is unsound if they are the majority.", "By our own rule, a cell is partly crystallised if its cations' strongest Bragg peak is over half a perfect crystal's. Glassy ones have 0.15 to 0.4 of it, and some lie between.", "The hybrid's gaps of these glasses can miss those of real films by about 2 eV either way. Silica's is 9.9 eV against a measured 8.9 (Afanas'ev and Stesmans, 2000)."], "why_null": "On silicon, melts by this potential put the conduction edges of Al₂O₃, AlN and ZrO₂ 0.9 to 1.7 eV below those from internal photoemission, so such melts' barriers are left null where the cations are mostly Al or mostly Zr.", "against_photoemission": "This very pair wasn't compared. In the check's Al₂O₃ on Si, the insulator's conduction edge over the channel's valence edge is 1.37 eV below the median of 4 series of measurements (whose values span 0.6 eV), and the barrier for holes is 1.87 eV above the median of 6 series of measurements (whose values span 1.0 eV). Nitrogen moves the valence edge, and this design may miss by another amount.", "this_stack": {"electron_barrier_ev": null, "hole_barrier_ev": null, "r2scan_gap_at_one_k_point_ev": 0.707}, "mean_of_all_stacks": {"electron_barrier_ev": null, "hole_barrier_ev": null, "percent_with_a_gap": 70.0}, "partly_crystallised": false, "strongest_bragg_peak_of_the_cations": 0.201, "mean_atom_of_the_channel_faces": {"bonds_to_insulator_anions": 2.0, "bonds_to_insulator_cations": 0.125, "bonds_along_the_face": 0.0, "share_with_under_four_bonds": 0.0}, "largest_force_left_ev_angstrom": 0.114, "quench_ps": 13.8, "structure_from_learned_potential": {"lattice_angstrom": [[10.88, 0.0, 0.0], [0.0, 10.88, 0.0], [0.0, 0.0, 32.309]], "sites_fractional": [["Si", 0.0085, 0.0195, 0.4264], ["Si", 0.2143, 0.2262, 0.4228], ["Si", 0.0114, 0.5229, 0.4194], ["Si", 0.225, 0.7249, 0.4182], ["Si", 0.5188, 0.0182, 0.417], ["Si", 0.7195, 0.2339, 0.4273], ["Si", 0.5114, 0.5307, 0.4224], ["Si", 0.7099, 0.7397, 0.4235], ["Si", 0.1166, 0.373, 0.3798], ["Si", 0.3672, 0.1279, 0.3806], ["Si", 0.1175, 0.8789, 0.3815], ["Si", 0.3704, 0.6232, 0.3769], ["Si", 0.6223, 0.3817, 0.3827], ["Si", 0.8708, 0.131, 0.3835], ["Si", 0.6226, 0.877, 0.3757], ["Si", 0.8645, 0.6331, 0.3817], ["Si", 0.9943, 0.2482, 0.3377], ["Si", 0.2476, 0.9981, 0.338], ["Si", 0.9951, 0.7526, 0.3382], ["Si", 0.2471, 0.4941, 0.3368], ["Si", 0.4977, 0.2539, 0.3388], ["Si", 0.7545, 0.0031, 0.3376], ["Si", 0.4969, 0.7489, 0.3358], ["Si", 0.7489, 0.5001, 0.3385], ["Si", 0.125, 0.125, 0.2946], ["Si", 0.375, 0.375, 0.2946], ["Si", 0.125, 0.625, 0.2946], ["Si", 0.375, 0.875, 0.2946], ["Si", 0.625, 0.125, 0.2946], ["Si", 0.875, 0.375, 0.2946], ["Si", 0.625, 0.625, 0.2946], ["Si", 0.875, 0.875, 0.2946], ["Si", 0.0, 0.0, 0.2526], ["Si", 0.25, 0.25, 0.2526], ["Si", 0.0, 0.5, 0.2526], ["Si", 0.25, 0.75, 0.2526], ["Si", 0.5, 0.0, 0.2526], ["Si", 0.75, 0.25, 0.2526], ["Si", 0.5, 0.5, 0.2526], ["Si", 0.75, 0.75, 0.2526], ["Si", 0.125, 0.375, 0.2105], ["Si", 0.375, 0.125, 0.2105], ["Si", 0.125, 0.875, 0.2105], ["Si", 0.375, 0.625, 0.2105], ["Si", 0.625, 0.375, 0.2105], ["Si", 0.875, 0.125, 0.2105], ["Si", 0.625, 0.875, 0.2105], ["Si", 0.875, 0.625, 0.2105], ["Si", 0.0, 0.25, 0.1684], ["Si", 0.25, 0.0, 0.1684], ["Si", 0.0, 0.75, 0.1684], ["Si", 0.25, 0.5, 0.1684], ["Si", 0.5, 0.25, 0.1684], ["Si", 0.75, 0.0, 0.1684], ["Si", 0.5, 0.75, 0.1684], ["Si", 0.75, 0.5, 0.1684], ["Si", 0.125, 0.125, 0.1263], ["Si", 0.375, 0.375, 0.1263], ["Si", 0.125, 0.625, 0.1263], ["Si", 0.375, 0.875, 0.1263], ["Si", 0.625, 0.125, 0.1263], ["Si", 0.875, 0.375, 0.1263], ["Si", 0.625, 0.625, 0.1263], ["Si", 0.875, 0.875, 0.1263], ["Si", 0.9991, 0.0075, 0.0818], ["Si", 0.2503, 0.2506, 0.0837], ["Si", 0.0025, 0.4963, 0.0823], ["Si", 0.2525, 0.7528, 0.0842], ["Si", 0.5007, 0.9961, 0.0833], ["Si", 0.749, 0.2541, 0.0836], ["Si", 0.4982, 0.5005, 0.084], ["Si", 0.7605, 0.7457, 0.0849], ["Si", 0.1357, 0.3785, 0.039], ["Si", 0.3651, 0.1168, 0.0419], ["Si", 0.1329, 0.8816, 0.0422], ["Si", 0.3856, 0.6365, 0.0422], ["Si", 0.6214, 0.377, 0.0411], ["Si", 0.8915, 0.156, 0.0391], ["Si", 0.6479, 0.8807, 0.0444], ["Si", 0.8859, 0.6284, 0.0396], ["Si", 0.0382, 0.2535, 0.9868], ["Si", 0.224, 0.0197, 0.9934], ["Si", 0.0329, 0.7463, 0.998], ["Si", 0.2423, 0.533, 0.0007], ["Si", 0.5148, 0.2163, 0.0042], ["Si", 0.7484, 0.038, 0.0042], ["Si", 0.5447, 0.7373, 0.0041], ["Si", 0.7386, 0.5181, 0.0008], ["O", 0.6342, 0.6236, 0.9904], ["Al", 0.7413, 0.5204, 0.5592], ["O", 0.197, 0.2092, 0.7366], ["O", 0.7358, 0.1638, 0.7229], ["Al", 0.7908, 0.0364, 0.8162], ["Al", 0.1899, 0.9493, 0.9013], ["O", 0.7348, 0.2737, 0.4756], ["O", 0.6735, 0.6432, 0.5379], ["O", 0.1366, 0.6377, 0.9878], ["Si", 0.0686, 0.7292, 0.549], ["N", 0.9435, 0.0705, 0.7579], ["Al", 0.1634, 0.8427, 0.8117], ["N", 0.5993, 0.6431, 0.445], ["N", 0.9329, 0.4261, 0.6431], ["O", 0.1018, 0.1572, 0.8239], ["Al", 0.6335, 0.2559, 0.517], ["N", 0.7872, 0.4566, 0.9553], ["Al", 0.6852, 0.3951, 0.9139], ["Al", 0.977, 0.5714, 0.5073], ["Al", 0.5048, 0.6083, 0.8739], ["N", 0.1607, 0.4111, 0.5851], ["Al", 0.2578, 0.6759, 0.863], ["N", 0.8187, 0.4352, 0.8764], ["N", 0.2965, 0.9784, 0.9461], ["Al", 0.3677, 0.2902, 0.7538], ["O", 0.7884, 0.746, 0.6403], ["Al", 0.1495, 0.4619, 0.9216], ["O", 0.6102, 0.4098, 0.546], ["O", 0.0511, 0.0387, 0.9036], ["O", 0.2942, 0.0562, 0.8742], ["Al", 0.7836, 0.589, 0.8497], ["Al", 0.8545, 0.8957, 0.6532], ["Si", 0.2827, 0.7538, 0.6942], ["O", 0.4407, 0.46, 0.4609], ["O", 0.324, 0.2643, 0.8092], ["O", 0.2696, 0.9699, 0.5109], ["Al", 0.3309, 0.3874, 0.8476], ["Al", 0.2798, 0.5097, 0.707], ["N", 0.7071, 0.9817, 0.6387], ["O", 0.3566, 0.2888, 0.8913], ["O", 0.9182, 0.9549, 0.841], ["O", 0.5794, 0.5016, 0.6828], ["O", 0.9553, 0.4837, 0.464], ["Si", 0.2422, 0.5157, 0.5548], ["Al", 0.716, 0.1405, 0.6655], ["Si", 0.9113, 0.4464, 0.9235], ["N", 0.7587, 0.8758, 0.7916], ["O", 0.5127, 0.8122, 0.9634], ["N", 0.6697, 0.1865, 0.5675], ["Al", 0.9746, 0.9953, 0.9508], ["O", 0.6186, 0.7379, 0.6911], ["Al", 0.4692, 0.4762, 0.5666], ["O", 0.5192, 0.0235, 0.9116], ["O", 0.3471, 0.413, 0.5324], ["N", 0.2374, 0.9916, 0.79], ["O", 0.7095, 0.4709, 0.61], ["O", 0.4928, 0.8765, 0.7909], ["N", 0.2366, 0.6849, 0.8031], ["Al", 0.9809, 0.469, 0.7013], ["Al", 0.1096, 0.094, 0.7709], ["O", 0.3499, 0.8825, 0.5808], ["O", 0.4506, 0.1163, 0.7502], ["Si", 0.5059, 0.3763, 0.6648], ["O", 0.8449, 0.6325, 0.8009], ["Al", 0.4107, 0.3878, 0.9326], ["Al", 0.3878, 0.9571, 0.7615], ["N", 0.0877, 0.1012, 0.9811], ["Al", 0.7508, 0.4484, 0.6625], ["O", 0.1205, 0.6223, 0.4299], ["N", 0.2846, 0.4703, 0.9549], ["N", 0.3992, 0.7322, 0.8883], ["O", 0.9425, 0.9637, 0.4665], ["Si", 0.5251, 0.6284, 0.7084], ["O", 0.2898, 0.7644, 0.4605], ["O", 0.1268, 0.8631, 0.5685], ["Si", 0.8768, 0.2048, 0.7428], ["O", 0.6227, 0.1193, 0.4291], ["O", 0.9981, 0.9265, 0.6391], ["Al", 0.0051, 0.7347, 0.9042], ["Al", 0.8608, 0.8733, 0.5023], ["Al", 0.6126, 0.775, 0.7968], ["O", 0.0413, 0.6733, 0.5995], ["Al", 0.0115, 0.4993, 0.5959], ["N", 0.5368, 0.6226, 0.762], ["O", 0.8539, 0.1735, 0.6385], ["N", 0.0249, 0.3441, 0.9399], ["O", 0.2197, 0.1038, 0.5777], ["Al", 0.0982, 0.6585, 0.766], ["O", 0.8067, 0.0242, 0.9526], ["O", 0.2638, 0.2916, 0.4658], ["O", 0.8677, 0.3155, 0.7778], ["O", 0.0142, 0.5656, 0.9158], ["O", 0.5325, 0.3323, 0.7615], ["Si", 0.4274, 0.7558, 0.571], ["O", 0.4833, 0.2435, 0.4987], ["Al", 0.3697, 0.5941, 0.7872], ["Al", 0.0964, 0.8162, 0.6232], ["N", 0.0197, 0.8057, 0.7814], ["N", 0.1404, 0.8055, 0.8724], ["O", 0.7343, 0.8078, 0.4712], ["O", 0.1147, 0.123, 0.4382], ["Si", 0.1272, 0.2721, 0.6972], ["O", 0.902, 0.498, 0.5527], ["O", 0.4751, 0.7847, 0.5214], ["O", 0.8561, 0.1704, 0.8505], ["Al", 0.564, 0.4697, 0.7902], ["O", 0.2217, 0.4987, 0.8716], ["Al", 0.899, 0.9017, 0.7543], ["O", 0.3838, 0.3515, 0.6925], ["Si", 0.2443, 0.9676, 0.5589], ["N", 0.9982, 0.8248, 0.953], ["Al", 0.6532, 0.1033, 0.9319], ["O", 0.6361, 0.6688, 0.8456], ["O", 0.1475, 0.4236, 0.6939], ["O", 0.856, 0.8397, 0.7066], ["N", 0.8163, 0.5374, 0.7091], ["O", 0.8761, 0.7173, 0.8711], ["N", 0.9494, 0.7379, 0.5174], ["N", 0.1083, 0.2198, 0.6482], ["N", 0.1378, 0.5996, 0.5294], ["O", 0.5396, 0.4765, 0.9112], ["N", 0.639, 0.2905, 0.6589], ["O", 0.2245, 0.7958, 0.6516], ["Al", 0.6353, 0.3176, 0.5993], ["Si", 0.9573, 0.2703, 0.6511], ["Al", 0.7831, 0.6982, 0.6938], ["Al", 0.9912, 0.0912, 0.8574], ["O", 0.0102, 0.5228, 0.7544], ["O", 0.4427, 0.2448, 0.9583], ["Al", 0.3721, 0.873, 0.4862], ["O", 0.3371, 0.8665, 0.7199], ["O", 0.6842, 0.1595, 0.8046], ["O", 0.1763, 0.6599, 0.7171], ["Al", 0.2635, 0.1218, 0.8271], ["Al", 0.6123, 0.7177, 0.4968], ["Si", 0.3861, 0.3456, 0.4866], ["Al", 0.7351, 0.0419, 0.5811], ["Al", 0.6371, 0.8166, 0.6387], ["O", 0.6626, 0.2404, 0.9055], ["O", 0.7962, 0.9462, 0.5456], ["Al", 0.598, 0.182, 0.7599], ["O", 0.4748, 0.3846, 0.6137], ["O", 0.3148, 0.4605, 0.7578], ["N", 0.4438, 0.5029, 0.8304], ["Al", 0.3847, 0.1262, 0.9162], ["N", 0.9653, 0.2827, 0.7066], ["O", 0.7149, 0.4449, 0.8058], ["O", 0.5377, 0.7621, 0.6037], ["Al", 0.8472, 0.5002, 0.769], ["Al", 0.4331, 0.8701, 0.923], ["N", 0.3833, 0.6328, 0.689], ["Al", 0.7883, 0.3054, 0.8304], ["O", 0.4801, 0.9492, 0.4585], ["Al", 0.1791, 0.2469, 0.598], ["Al", 0.8899, 0.7941, 0.8218], ["N", 0.627, 0.122, 0.9874], ["N", 0.366, 0.609, 0.5718]]}, "structure_after_r2scan": {"lattice_angstrom": [[10.88, 0.0, 0.0], [0.0, 10.88, 0.0], [0.0, 0.0, 32.309]], "sites_fractional": [["Si", 0.0086, 0.0166, 0.4252], ["Si", 0.2131, 0.224, 0.4231], ["Si", 0.0135, 0.5205, 0.4177], ["Si", 0.2263, 0.7219, 0.4178], ["Si", 0.5177, 0.0165, 0.4155], ["Si", 0.7219, 0.2287, 0.4247], ["Si", 0.5126, 0.5245, 0.4198], ["Si", 0.7105, 0.7339, 0.4233], ["Si", 0.1184, 0.3706, 0.3794], ["Si", 0.3658, 0.1274, 0.3807], ["Si", 0.1192, 0.8767, 0.3818], ["Si", 0.3707, 0.6215, 0.3765], ["Si", 0.6257, 0.3788, 0.3816], ["Si", 0.8721, 0.1277, 0.3826], ["Si", 0.6238, 0.8743, 0.3762], ["Si", 0.8659, 0.6315, 0.3815], ["Si", 0.9948, 0.2471, 0.3371], ["Si", 0.2469, 0.9975, 0.3378], ["Si", 0.9962, 0.7526, 0.338], ["Si", 0.2471, 0.4935, 0.3362], ["Si", 0.4973, 0.2526, 0.3385], ["Si", 0.7537, 0.0014, 0.3371], ["Si", 0.4973, 0.7479, 0.3356], ["Si", 0.7497, 0.5, 0.3377], ["Si", 0.125, 0.125, 0.2946], ["Si", 0.375, 0.375, 0.2946], ["Si", 0.125, 0.625, 0.2946], ["Si", 0.375, 0.875, 0.2946], ["Si", 0.625, 0.125, 0.2946], ["Si", 0.875, 0.375, 0.2946], ["Si", 0.625, 0.625, 0.2946], ["Si", 0.875, 0.875, 0.2946], ["Si", 0.0, 0.0, 0.2526], ["Si", 0.25, 0.25, 0.2526], ["Si", 0.0, 0.5, 0.2526], ["Si", 0.25, 0.75, 0.2526], ["Si", 0.5, 0.0, 0.2526], ["Si", 0.75, 0.25, 0.2526], ["Si", 0.5, 0.5, 0.2526], ["Si", 0.75, 0.75, 0.2526], ["Si", 0.125, 0.375, 0.2105], ["Si", 0.375, 0.125, 0.2105], ["Si", 0.125, 0.875, 0.2105], ["Si", 0.375, 0.625, 0.2105], ["Si", 0.625, 0.375, 0.2105], ["Si", 0.875, 0.125, 0.2105], ["Si", 0.625, 0.875, 0.2105], ["Si", 0.875, 0.625, 0.2105], ["Si", 0.0, 0.25, 0.1684], ["Si", 0.25, 0.0, 0.1684], ["Si", 0.0, 0.75, 0.1684], ["Si", 0.25, 0.5, 0.1684], ["Si", 0.5, 0.25, 0.1684], ["Si", 0.75, 0.0, 0.1684], ["Si", 0.5, 0.75, 0.1684], ["Si", 0.75, 0.5, 0.1684], ["Si", 0.125, 0.125, 0.1263], ["Si", 0.375, 0.375, 0.1263], ["Si", 0.125, 0.625, 0.1263], ["Si", 0.375, 0.875, 0.1263], ["Si", 0.625, 0.125, 0.1263], ["Si", 0.875, 0.375, 0.1263], ["Si", 0.625, 0.625, 0.1263], ["Si", 0.875, 0.875, 0.1263], ["Si", 0.0003, 0.0053, 0.0824], ["Si", 0.2509, 0.2491, 0.084], ["Si", 0.0028, 0.4946, 0.0825], ["Si", 0.254, 0.7502, 0.0844], ["Si", 0.5018, 0.9938, 0.0837], ["Si", 0.7493, 0.2519, 0.0832], ["Si", 0.4991, 0.499, 0.0839], ["Si", 0.7609, 0.744, 0.0847], ["Si", 0.1346, 0.3747, 0.0392], ["Si", 0.3634, 0.1119, 0.0425], ["Si", 0.131, 0.8763, 0.0426], ["Si", 0.3856, 0.6334, 0.0416], ["Si", 0.6191, 0.3726, 0.0405], ["Si", 0.8897, 0.149, 0.0388], ["Si", 0.6454, 0.8758, 0.044], ["Si", 0.8843, 0.6234, 0.039], ["Si", 0.0354, 0.2461, 0.9883], ["Si", 0.2227, 0.0123, 0.9945], ["Si", 0.0322, 0.7388, 0.9984], ["Si", 0.2417, 0.5277, 0.0014], ["Si", 0.5127, 0.2101, 0.0048], ["Si", 0.7452, 0.0316, 0.0042], ["Si", 0.5447, 0.7323, 0.0033], ["Si", 0.736, 0.5128, 0.0007], ["O", 0.634, 0.6188, 0.9887], ["Al", 0.7485, 0.5074, 0.554], ["O", 0.1973, 0.1991, 0.7368], ["O", 0.7336, 0.1605, 0.7207], ["Al", 0.7773, 0.0228, 0.8182], ["Al", 0.182, 0.9366, 0.9036], ["O", 0.7416, 0.2622, 0.4736], ["O", 0.6307, 0.6106, 0.5385], ["O", 0.1358, 0.6311, 0.9868], ["Si", 0.0716, 0.7242, 0.5486], ["N", 0.9421, 0.0609, 0.7551], ["Al", 0.1594, 0.8312, 0.8123], ["N", 0.5987, 0.6368, 0.4439], ["N", 0.9401, 0.4228, 0.6419], ["O", 0.0924, 0.1412, 0.8238], ["Al", 0.6369, 0.2398, 0.5137], ["N", 0.783, 0.4512, 0.9542], ["Al", 0.6816, 0.3849, 0.9138], ["Al", 0.991, 0.5672, 0.5043], ["Al", 0.4999, 0.5975, 0.8734], ["N", 0.1708, 0.4088, 0.5847], ["Al", 0.253, 0.6644, 0.8627], ["N", 0.8174, 0.424, 0.8754], ["N", 0.294, 0.9672, 0.9469], ["Al", 0.3637, 0.269, 0.7593], ["O", 0.7851, 0.7408, 0.6409], ["Al", 0.1462, 0.454, 0.9231], ["O", 0.6293, 0.3917, 0.5412], ["O", 0.0435, 0.0275, 0.904], ["O", 0.2862, 0.0442, 0.8757], ["Al", 0.7805, 0.5781, 0.8498], ["Al", 0.8556, 0.8883, 0.6536], ["Si", 0.2709, 0.746, 0.6946], ["O", 0.4437, 0.4503, 0.4577], ["O", 0.3152, 0.2509, 0.8121], ["O", 0.2682, 0.9682, 0.5103], ["Al", 0.3255, 0.3777, 0.8496], ["Al", 0.2991, 0.4761, 0.7023], ["N", 0.7092, 0.9771, 0.6386], ["O", 0.3511, 0.2786, 0.8923], ["O", 0.9058, 0.9442, 0.842], ["O", 0.5782, 0.5048, 0.6785], ["O", 0.9577, 0.4783, 0.4624], ["Si", 0.2553, 0.5141, 0.5549], ["Al", 0.7175, 0.1396, 0.6622], ["Si", 0.9087, 0.4372, 0.9237], ["N", 0.7534, 0.8636, 0.7914], ["O", 0.5142, 0.8036, 0.9615], ["N", 0.6672, 0.1709, 0.5657], ["Al", 0.9706, 0.9874, 0.9527], ["O", 0.6129, 0.7354, 0.6916], ["Al", 0.4983, 0.4984, 0.5575], ["O", 0.515, 0.0145, 0.9108], ["O", 0.3619, 0.4212, 0.5298], ["N", 0.2332, 0.9803, 0.7903], ["O", 0.7216, 0.4658, 0.6056], ["O", 0.4881, 0.8641, 0.7894], ["N", 0.231, 0.6718, 0.8016], ["Al", 0.9851, 0.4664, 0.7008], ["Al", 0.1047, 0.0806, 0.771], ["O", 0.3525, 0.8853, 0.5804], ["O", 0.4437, 0.1072, 0.7503], ["Si", 0.5131, 0.3809, 0.6565], ["O", 0.8409, 0.6202, 0.8007], ["Al", 0.4072, 0.3773, 0.9336], ["Al", 0.3811, 0.9457, 0.7613], ["N", 0.0871, 0.0941, 0.981], ["Al", 0.7594, 0.4445, 0.658], ["O", 0.1216, 0.6195, 0.4309], ["N", 0.2832, 0.4636, 0.9552], ["N", 0.3951, 0.7228, 0.8866], ["O", 0.9403, 0.9594, 0.4654], ["Si", 0.5208, 0.6229, 0.708], ["O", 0.2913, 0.7611, 0.4604], ["O", 0.129, 0.859, 0.5683], ["Si", 0.8757, 0.1964, 0.7417], ["O", 0.6215, 0.1174, 0.4278], ["O", 0.0006, 0.916, 0.6404], ["Al", 0.0002, 0.7255, 0.9046], ["Al", 0.8637, 0.8653, 0.501], ["Al", 0.6077, 0.7628, 0.7965], ["O", 0.0424, 0.6694, 0.5992], ["Al", 0.0192, 0.4959, 0.5938], ["N", 0.5357, 0.6103, 0.7612], ["O", 0.859, 0.1714, 0.6376], ["N", 0.0223, 0.3377, 0.9408], ["O", 0.2203, 0.1005, 0.5782], ["Al", 0.0919, 0.6536, 0.7646], ["O", 0.8022, 0.0155, 0.9525], ["O", 0.2623, 0.2891, 0.4666], ["O", 0.8655, 0.3057, 0.7772], ["O", 0.0102, 0.5572, 0.9153], ["O", 0.5268, 0.319, 0.7612], ["Si", 0.429, 0.7586, 0.5703], ["O", 0.484, 0.2367, 0.4974], ["Al", 0.3628, 0.5787, 0.7848], ["Al", 0.101, 0.8101, 0.6229], ["N", 0.014, 0.7986, 0.7827], ["N", 0.1361, 0.7947, 0.8718], ["O", 0.7341, 0.7944, 0.4732], ["O", 0.1132, 0.1209, 0.4386], ["Si", 0.1272, 0.2646, 0.6978], ["O", 0.9094, 0.4947, 0.5498], ["O", 0.4757, 0.7878, 0.5208], ["O", 0.8484, 0.1594, 0.8493], ["Al", 0.5595, 0.4579, 0.7898], ["O", 0.217, 0.4897, 0.872], ["Al", 0.8942, 0.8935, 0.7551], ["O", 0.3871, 0.3508, 0.6808], ["Si", 0.2449, 0.9661, 0.5582], ["N", 0.9997, 0.8178, 0.9527], ["Al", 0.6481, 0.0945, 0.9321], ["O", 0.6317, 0.6561, 0.8446], ["O", 0.1507, 0.4162, 0.6952], ["O", 0.8526, 0.8319, 0.7071], ["N", 0.8165, 0.5294, 0.7073], ["O", 0.8714, 0.7064, 0.871], ["N", 0.9545, 0.7312, 0.5163], ["N", 0.1128, 0.2175, 0.6482], ["N", 0.1453, 0.5964, 0.5305], ["O", 0.535, 0.4649, 0.9098], ["N", 0.6433, 0.2909, 0.6543], ["O", 0.2328, 0.7855, 0.6488], ["Al", 0.6402, 0.3121, 0.5935], ["Si", 0.962, 0.2671, 0.6506], ["Al", 0.7794, 0.691, 0.6939], ["Al", 0.9817, 0.0788, 0.8583], ["O", 0.0077, 0.5139, 0.7544], ["O", 0.4398, 0.2339, 0.9583], ["Al", 0.3713, 0.8736, 0.4848], ["O", 0.3303, 0.8608, 0.7186], ["O", 0.6778, 0.1437, 0.8024], ["O", 0.1496, 0.6753, 0.7143], ["Al", 0.2536, 0.1079, 0.8292], ["Al", 0.6041, 0.7097, 0.4954], ["Si", 0.3889, 0.3409, 0.4854], ["Al", 0.7299, 0.027, 0.5792], ["Al", 0.6364, 0.8151, 0.6397], ["O", 0.6599, 0.2305, 0.9046], ["O", 0.7981, 0.9304, 0.5459], ["Al", 0.5948, 0.1709, 0.758], ["O", 0.4906, 0.3953, 0.6058], ["O", 0.3191, 0.4383, 0.7552], ["N", 0.4371, 0.4913, 0.8292], ["Al", 0.3791, 0.114, 0.9177], ["N", 0.966, 0.2777, 0.7062], ["O", 0.7104, 0.4322, 0.8047], ["O", 0.5416, 0.7686, 0.6024], ["Al", 0.8449, 0.4902, 0.7679], ["Al", 0.4293, 0.86, 0.9224], ["N", 0.3726, 0.6239, 0.6935], ["Al", 0.7868, 0.2982, 0.8308], ["O", 0.4806, 0.9489, 0.4579], ["Al", 0.1878, 0.2452, 0.5983], ["Al", 0.8846, 0.7838, 0.8222], ["N", 0.6241, 0.1154, 0.9874], ["N", 0.3737, 0.6115, 0.5713]]}, "definitions": "The barrier for holes is the channel's valence edge less the insulator's, and that for electrons is the insulator's conduction edge less the channel's. By our own rule, the glass's valence edge passes over one filled level for every 20 anions, which in oxides usually puts it 0.2 to 0.7 eV under the highest, and with nitrogen can put it further. Its conduction edge passes over up to as many empty levels that are spread over fewer than ten atoms.", "run_times": ["r²SCAN and HSE06 on the channel's crystal in our DFT code (8 atoms): 26 s on 16 vCPUs (Intel Xeon).", "melt, quench and vibrations of the glass with PET-MAD, 6 runs (127 atoms): 1,505 to 2,962 s each on 4 vCPUs (AMD EPYC, Intel Xeon).", "r²SCAN relaxation of the glass in our DFT code, 6 runs (127 atoms): 155 to 329 s each on 16 vCPUs (Intel Xeon).", "levels of the glass in our DFT code, once with HSE06 and twice with dielectric-dependent PBE0, 6 runs (127 atoms): 204 to 456 s each on 16 vCPUs (Intel Xeon).", "melt and quench of the insulator on the channel with PET-MAD, 10 runs (245 atoms): 683 to 1,136 s each on 16 vCPUs (AMD EPYC, Intel Xeon).", "r²SCAN relaxation of the stack in our DFT code, 10 runs (245 atoms): 133 to 313 s each on 16 vCPUs (Intel Xeon)."]}